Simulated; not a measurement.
{"formula": "Y3PdAu2", "space_group": "P4/mmm", "property": "Mössbauer parameters", "of": {"nucleus": "197Au"}, "method": {"name": "r²SCAN", "program": "dft", "known_error": "Those of linear gold(I) were 11 to 38% too small, and those of square-planar gold(III) up to 1.9 mm/s off, most of all where the measured one is near zero."}, "notes": ["Spin–orbit coupling is left out, which can move the gradients at and beside Au. In our tests it moved some heavy elements' by next to nothing, and Bi's in Bi₂Se₃ by over half.", "The line was fitted to shifts from −1.47 to +2.45 mm/s, so one outside that range may be further off."], "structure": {"cell": {"a": 3.555, "c": 10.686}, "sites": [["Y", "1a", 0, 0, 0], ["Y", "2g", 0, 0, 0.3382], ["Pd", "1d", 0.5, 0.5, 0.5], ["Au", "2h", 0.5, 0.5, 0.1699]], "relaxed_in": "r²SCAN", "starting_structure": "a calculated one from the Alexandria database"}, "values": {"sites": {"Au": {"isomer_shift_mm_per_s": null, "quadrupole_splitting_mm_per_s": -0.08, "Vzz_1e21_V_per_m2": -0.78, "asymmetry": 0, "Vzz_axis": "along c"}}}, "ground_state": {"method": "r²SCAN", "program": "dft", "energy_above_hull_meV_per_atom": 45, "magnetic_order": "none"}, "notes_on_the_results": {"notes": ["The parameters are for atoms at rest. Velocities are for the γ ray of 77.3 keV. The splitting has the sign of eQVzz, for the ground level's tabulated quadrupole moment Q of +547 mb (Stone, IAEA, INDC(NDS)-0833, 2021).", "At Au the isomer shift comes out as +6.14 mm/s.", "At Au, a coarser mesh of k-points changes the quadrupole splitting by 0.01 mm/s.", "By Löwdin's projections in the DFT code, Au's d orbitals hold 9.60 electrons, and dxy + dx²−y² − (dxz + dyz)/2 − dz² is 0.00, with z along the axis of Vzz. These counts move charge from anions to cations, so they compare only between sites with like neighbours, and to about 0.03 electron. A positive imbalance makes Vzz more positive, but uneven p orbitals, which aren't counted, often outweigh it.", "The isomer shift is against a source in Pt, from the density at the nucleus by a straight line that is fitted to the measured shifts of 12 sites. It misses those by nearly a fifth of their range, so the shift isn't given as a value."]}, "run_times": {"this_property": ["r²SCAN single point with electric field gradients (6 atoms, 2,890 k-points): 46 s on 4 vCPUs (Intel Xeon).", "r²SCAN single point with electric field gradients on a coarser k-mesh as a check (6 atoms, 1,296 k-points): 39 s on 4 vCPUs (Intel Xeon).", "r²SCAN single point (6 atoms, 726 k-points): 13 s on 4 vCPUs (AMD EPYC).", "Together these used 6.5 vCPU-minutes."]}}